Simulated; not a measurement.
{"formula": "Sr2VO4Cl", "space_group": "Pbcm", "property": "electric field gradients and quadrupole couplings", "method": {"name": "r²SCAN", "program": "dft", "known_error": "In our tests on 74 crystals, 83 quadrupole couplings of various elements lay typically 10% from the measured ones, and within 25% four times in five, though small ones can be far off."}, "notes": ["The gradients are for atoms at rest. Vzz is the tensor's principal value of largest size. A coupling is the size of eQVzz/h, for the isotope's tabulated quadrupole moment Q (Stone, IAEA, INDC(NDS)-0833, 2021). A site's number counts its element's sites in the structure's order.", "The remaining notes are on the crystal's structure and ground state.", "In our tests on thirteen oxides of pentavalent V, the gap in r²SCAN was from 13% narrower than the measured one to 30% wider, and more often wider."], "values": {"sites": {"Sr1": {"Vzz_1e21_V_per_m2": 6.95, "asymmetry": 0.32, "isotope": "87Sr", "quadrupole_coupling_size_MHz": 51.2, "highest_NQR_line_MHz": 8.47}, "Sr2": {"Vzz_1e21_V_per_m2": 6.74, "asymmetry": 0.3, "isotope": "87Sr", "quadrupole_coupling_size_MHz": 49.7, "highest_NQR_line_MHz": 8.23}, "V": {"Vzz_1e21_V_per_m2": 3.67, "asymmetry": 0.01, "isotope": "51V", "quadrupole_coupling_size_MHz": 4.61, "highest_NQR_line_MHz": 0.988}, "O1": {"Vzz_1e21_V_per_m2": 1.52, "asymmetry": 0.32, "isotope": "17O", "quadrupole_coupling_size_MHz": 0.938, "highest_NQR_line_MHz": 0.276}, "O2": {"Vzz_1e21_V_per_m2": 1.51, "asymmetry": 0.41, "isotope": "17O", "quadrupole_coupling_size_MHz": 0.936, "highest_NQR_line_MHz": 0.272}, "Cl": {"Vzz_1e21_V_per_m2": -3.01, "asymmetry": 0.29, "Vzz_axis": "at 83° to its shortest bond (to Sr)", "isotope": "35Cl", "quadrupole_coupling_size_MHz": 5.94, "highest_NQR_line_MHz": 3.01}}}, "structure": {"cell": {"a": 6.554, "b": 7.505, "c": 11.493}, "sites": [["Sr", "4c", 0.1242, 0.25, 0], ["Sr", "4d", 0.364, 0.5335, 0.25], ["V", "4c", 0.6272, 0.25, 0], ["O", "8e", 0.2168, 0.5738, 0.0293], ["O", "8e", 0.4716, 0.2259, 0.619], ["Cl", "4d", 0.0121, 0.8118, 0.25]], "relaxed_in": "r²SCAN", "starting_structure": "a calculated one from the Materials Project"}, "ground_state": {"method": "r²SCAN", "program": "dft", "energy_above_hull_meV_per_atom": 0, "magnetic_order": "none"}, "notes_on_the_results": {"notes": ["By Löwdin's projections, Cl's p orbital along the axis of Vzz holds 1.87 electrons, and the two across it 1.81 each on average. These counts move charge from anions to cations, so they compare only between sites with like neighbours, and to about 0.03 electron. In our tests an imbalance of under 0.2 electron followed the gradient poorly."]}, "run_times": {"this_property": ["r²SCAN single point with electric field gradients (32 atoms, 90 k-points): 16 s on 16 vCPUs (AMD EPYC).", "r²SCAN single point (32 atoms, 90 k-points): 25 s on 16 vCPUs (AMD EPYC).", "Together these used 11 vCPU-minutes."]}}